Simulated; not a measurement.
{"material": "monolayer WSSe (S side down) on Ag(111)", "family": "contacts to monolayer semiconductors", "design": {"channel": "S-down-WSSe", "contact": "Ag", "face": null}, "system": "monolayer WSSe (S side down) on Ag(111)", "channel": "WSSe (S side down)", "contact": "Ag", "contact_structure": "fcc", "contact_face": "(111)", "method": "One unstrained sheet on a slab of the contact, relaxed in r²SCAN+rVV10 by our DFT code, with 0.1 eV of Gaussian smearing, from a structure that the learned potential PET-MAD had chosen and relaxed. The free sheet's HSE06 band edges, with spin–orbit shifts from r²SCAN in VASP, are placed by the electrostatic potential at the sheet's innermost atoms. The values are the cells' weighted mean.", "check_against_measurements": {"summary": "Against published spectra of 18 monolayers on clean conductors (such as those of Bruix et al.), hole barriers were 0.20 eV off (root mean square, and 0.64 at worst), and the change from one channel to another 0.13 eV off, while three monolayer transistors' electron barriers (Xing et al. and Liu et al.) were 0.16 to 0.63 eV under the calculated ones. The change from one contact to another is much less sure: in those spectra it was 0.23 eV off, no better than predicting no change (0.20), and in devices, mostly of thicker flakes that were calculated as one sheet, it was 0.34 eV off against 0.42, a gain that rests on one laboratory's series, with only 5 of 14 large calculated changes measured at half their size or more. One more measured contact gave no result, as its relaxation didn't settle. A later comparison, with one spectrum each of MoSSe, WSSe, PtTe₂, phosphorene, arsenene and PbI₂ (such as that of Sakano et al.), was worse: their hole barriers were 0.38 eV off (0.73 for phosphorene), and a change of channel 0.41 eV, against 0.73 for predicting none. Beyond those, only the dichalcogenides of Mo and W, PtSe₂, InSe and GaSe were compared. The other properties, the metallic compounds and most of the other contacts weren't.", "properties": {"electron barrier": {"bar": "missed, with an error of 0.23 eV in a change of contact in spectra, against 0.20 for predicting no change, though it met the bar in devices and, over all the spectra, for a change of channel", "least_change_taken_as_resolved": "0.45 eV"}, "hole barrier": {"bar": "missed, with an error of 0.23 eV in a change of contact in spectra, against 0.20 for predicting no change, though it met the bar in devices and, over all the spectra, for a change of channel", "least_change_taken_as_resolved": "0.45 eV"}}, "failed": {"a barrier's change between two contacts, against spectra": "an error in a change of 0.23 eV, against a bar of 0.40 and 0.20 for predicting no change, though it beat that against devices"}}, "limits": "This is an ideal, clean and static contact to an undoped sheet, unlike a metal that is evaporated straight onto one. The free sheet's edges are moved rigidly, which leaves out the contact's screening of the gap and the mixing of their states. Barriers read from transistors can be far lower. Only pure Fe, Co and Ni have spin, and no charge density wave is looked for, though a contact's free top layer can relax into one. The sheet can shift one thin slab's work function by up to about 0.3 eV.", "notes": ["its edges are moved with the potential at its middle, so once carriers enter a band that lies on one side, the barriers can be off by about 0.3 eV"], "definitions": "The electron barrier is the sheet's conduction edge less the Fermi level, and the hole barrier the Fermi level less its valence edge. The spacing is between the two facing planes of atoms. The work of separation parts the two without letting either relax.", "free_sheet": {"structure": "Janus 2H", "lattice_A": [3.233, 3.233], "ionisation_energy_eV": 5.964, "electron_affinity_eV": 4.034}, "values": {"electron_barrier_eV": 0.336, "hole_barrier_eV": 1.594, "work_function_of_slab_underside_eV": 4.627, "vacuum_level_change_on_adding_sheet_eV": -0.926, "rigid_work_of_separation_J_per_m2": 0.647, "spacing_between_outer_planes_A": 2.754}, "cells": [{"contact_thickness": "4 planes", "contact_strains": [-0.0108, -0.0108], "area_A2": 63.36, "weight": 0.5, "values": {"electron_barrier_eV": 0.353, "hole_barrier_eV": 1.577, "work_function_of_slab_underside_eV": 4.688, "vacuum_level_change_on_adding_sheet_eV": -0.97, "rigid_work_of_separation_J_per_m2": 0.615, "spacing_between_outer_planes_A": 2.765}, "largest_force_eV_per_A": 0.018, "structure_from_learned_potential": {"cell_A": [[-1.616, 8.4, 0.0], [-6.466, -5.6, 0.0], [0.0, 0.0, 27.14]], "symbols": ["W", "S", "Se", "W", "S", "Se", "W", "S", "Se", "W", "S", "Se", "W", "S", "Se", "W", "S", "Se", "W", "S", "Se", "Ag", "Ag", "Ag", "Ag", "Ag", "Ag", "Ag", "Ag", "Ag", "Ag", "Ag", "Ag", "Ag", "Ag", "Ag", "Ag", "Ag", "Ag", "Ag", "Ag", "Ag", "Ag", "Ag", "Ag", "Ag", "Ag", "Ag", "Ag", "Ag", "Ag", "Ag", "Ag", "Ag", "Ag", "Ag", "Ag"], "positions_A": [[-5.681, -3.249, 18.44], [-5.676, -1.384, 16.902], [-5.681, -1.383, 20.136], [-7.301, -0.455, 18.435], [-7.298, 1.414, 16.9], [-7.297, 1.411, 20.131], [-4.061, -0.454, 18.438], [-4.06, 1.407, 16.9], [-4.066, 1.413, 20.135], [-5.682, 2.348, 18.435], [-5.684, 4.22, 16.905], [-5.683, 4.211, 20.139], [-0.832, -0.453, 18.438], [-0.828, 1.42, 16.904], [-0.831, 1.413, 20.137], [-2.45, 2.346, 18.438], [-2.46, 4.206, 16.902], [-2.448, 4.211, 20.137], [-4.068, 5.145, 18.442], [-4.058, 7.006, 16.904], [-4.062, 7.012, 20.14], [-1.08, 5.617, 14.17], [-3.208, 3.755, 14.178], [-0.541, 2.773, 14.172], [-5.37, 1.861, 14.17], [-2.714, 0.937, 14.173], [-0.001, -0.003, 14.167], [-4.878, -0.959, 14.177], [-3.791, 6.553, 14.176], [-5.911, 4.645, 14.175], [-7.005, 1.556, 11.802], [-2.694, 5.289, 11.802], [-6.466, -1.244, 11.802], [-4.85, 3.422, 11.802], [-2.155, 2.489, 11.802], [-5.927, -4.044, 11.802], [-4.311, 0.622, 11.802], [-1.616, -0.311, 11.802], [-3.772, -2.178, 11.802], [-6.466, 3.111, 9.409], [-2.155, 6.844, 9.409], [-5.927, 0.311, 9.409], [-4.311, 4.978, 9.409], [-1.616, 4.044, 9.409], [-5.388, -2.489, 9.409], [-3.772, 2.178, 9.409], [-1.078, 1.244, 9.409], [-3.233, -0.622, 9.409], [-4.311, -3.733, 7.0], [0.0, 0.0, 7.0], [-5.388, 1.867, 7.0], [-2.155, -1.867, 7.0], [-1.078, 5.6, 7.0], [-4.85, -0.933, 7.0], [-3.233, 3.733, 7.0], [-0.539, 2.8, 7.0], [-2.694, 0.933, 7.0]]}, "structure_after_dft": {"cell_A": [[-1.616, 8.4, 0.0], [-6.466, -5.6, 0.0], [0.0, 0.0, 27.14]], "symbols": ["W", "S", "Se", "W", "S", "Se", "W", "S", "Se", "W", "S", "Se", "W", "S", "Se", "W", "S", "Se", "W", "S", "Se", "Ag", "Ag", "Ag", "Ag", "Ag", "Ag", "Ag", "Ag", "Ag", "Ag", "Ag", "Ag", "Ag", "Ag", "Ag", "Ag", "Ag", "Ag", "Ag", "Ag", "Ag", "Ag", "Ag", "Ag", "Ag", "Ag", "Ag", "Ag", "Ag", "Ag", "Ag", "Ag", "Ag", "Ag", "Ag", "Ag"], "positions_A": [[-5.68, -3.248, 18.426], [-5.671, -1.383, 16.884], [-5.678, -1.381, 20.124], [-7.297, -0.455, 18.419], [-7.299, 1.415, 16.882], [-7.294, 1.412, 20.121], [-4.057, -0.452, 18.424], [-4.057, 1.412, 16.883], [-4.066, 1.415, 20.125], [-5.68, 2.35, 18.42], [-5.684, 4.224, 16.886], [-5.682, 4.213, 20.126], [-0.829, -0.451, 18.424], [-0.829, 1.421, 16.884], [-0.829, 1.414, 20.129], [-2.446, 2.346, 18.427], [-2.458, 4.205, 16.884], [-2.444, 4.214, 20.127], [-4.064, 5.145, 18.427], [-4.055, 7.007, 16.887], [-4.06, 7.014, 20.127], [-1.082, 5.621, 14.102], [-3.21, 3.752, 14.131], [-0.543, 2.789, 14.108], [-5.369, 1.859, 14.104], [-2.704, 0.935, 14.106], [0.006, 0.007, 14.107], [-4.876, -0.952, 14.128], [-3.785, 6.556, 14.142], [-5.91, 4.65, 14.142], [-7.005, 1.556, 11.776], [-2.694, 5.289, 11.776], [-6.466, -1.244, 11.776], [-4.85, 3.422, 11.776], [-2.155, 2.489, 11.776], [-5.927, -4.044, 11.776], [-4.311, 0.622, 11.776], [-1.616, -0.311, 11.776], [-3.772, -2.178, 11.776], [-6.466, 3.111, 9.44], [-2.155, 6.844, 9.44], [-5.927, 0.311, 9.44], [-4.311, 4.978, 9.44], [-1.616, 4.044, 9.44], [-5.388, -2.489, 9.44], [-3.772, 2.178, 9.44], [-1.078, 1.244, 9.44], [-3.233, -0.622, 9.44], [-4.311, -3.733, 7.075], [0.0, 0.0, 7.075], [-5.388, 1.867, 7.075], [-2.155, -1.867, 7.075], [-1.078, 5.6, 7.075], [-4.85, -0.933, 7.075], [-3.233, 3.733, 7.075], [-0.539, 2.8, 7.075], [-2.694, 0.933, 7.075]]}}, {"contact_thickness": "5 planes", "contact_strains": [-0.0108, -0.0108], "area_A2": 63.36, "weight": 0.5, "values": {"electron_barrier_eV": 0.318, "hole_barrier_eV": 1.612, "work_function_of_slab_underside_eV": 4.565, "vacuum_level_change_on_adding_sheet_eV": -0.882, "rigid_work_of_separation_J_per_m2": 0.679, "spacing_between_outer_planes_A": 2.743}, "largest_force_eV_per_A": 0.033, "structure_from_learned_potential": {"cell_A": [[-1.616, 8.4, 0.0], [-6.466, -5.6, 0.0], [0.0, 0.0, 29.553]], "symbols": ["W", "S", "Se", "W", "S", "Se", "W", "S", "Se", "W", "S", "Se", "W", "S", "Se", "W", "S", "Se", "W", "S", "Se", "Ag", "Ag", "Ag", "Ag", "Ag", "Ag", "Ag", "Ag", "Ag", "Ag", "Ag", "Ag", "Ag", "Ag", "Ag", "Ag", "Ag", "Ag", "Ag", "Ag", "Ag", "Ag", "Ag", "Ag", "Ag", "Ag", "Ag", "Ag", "Ag", "Ag", "Ag", "Ag", "Ag", "Ag", "Ag", "Ag", "Ag", "Ag", "Ag", "Ag", "Ag", "Ag", "Ag", "Ag", "Ag"], "positions_A": [[-5.669, -3.245, 20.854], [-5.663, -1.38, 19.317], [-5.669, -1.38, 22.55], [-7.288, -0.451, 20.849], [-7.286, 1.417, 19.314], [-7.284, 1.415, 22.546], [-4.048, -0.45, 20.852], [-4.048, 1.411, 19.314], [-4.053, 1.416, 22.549], [-5.67, 2.351, 20.849], [-5.671, 4.223, 19.318], [-5.67, 4.215, 22.553], [-0.819, -0.45, 20.851], [-0.816, 1.423, 19.318], [-0.819, 1.417, 22.551], [-2.437, 2.349, 20.852], [-2.447, 4.21, 19.316], [-2.435, 4.215, 22.551], [-4.055, 5.148, 20.856], [-4.046, 7.01, 19.318], [-4.05, 7.016, 22.553], [-1.079, 5.616, 16.584], [-3.208, 3.754, 16.592], [-0.54, 2.774, 16.586], [-5.371, 1.862, 16.584], [-2.714, 0.938, 16.586], [-0.001, -0.002, 16.582], [-4.876, -0.957, 16.591], [-3.789, 6.552, 16.59], [-5.911, 4.647, 16.59], [-7.005, 1.556, 14.211], [-2.694, 5.289, 14.211], [-6.466, -1.244, 14.211], [-4.85, 3.422, 14.211], [-2.155, 2.489, 14.211], [-5.927, -4.044, 14.211], [-4.311, 0.622, 14.211], [-1.616, -0.311, 14.211], [-3.772, -2.178, 14.211], [-6.466, 3.111, 11.814], [-2.155, 6.844, 11.814], [-5.927, 0.311, 11.814], [-4.311, 4.978, 11.814], [-1.616, 4.044, 11.814], [-5.388, -2.489, 11.814], [-3.772, 2.178, 11.814], [-1.078, 1.244, 11.814], [-3.233, -0.622, 11.814], [-4.311, -3.733, 9.411], [0.0, 0.0, 9.411], [-5.388, 1.867, 9.411], [-2.155, -1.867, 9.411], [-1.078, 5.6, 9.411], [-4.85, -0.933, 9.411], [-3.233, 3.733, 9.411], [-0.539, 2.8, 9.411], [-2.694, 0.933, 9.411], [-3.772, -2.178, 7.0], [-5.927, -4.044, 7.0], [-4.85, 3.422, 7.0], [-1.616, -0.311, 7.0], [-7.005, 1.556, 7.0], [-4.311, 0.622, 7.0], [-2.694, 5.289, 7.0], [-6.466, -1.244, 7.0], [-2.155, 2.489, 7.0]]}, "structure_after_dft": {"cell_A": [[-1.616, 8.4, 0.0], [-6.466, -5.6, 0.0], [0.0, 0.0, 29.553]], "symbols": ["W", "S", "Se", "W", "S", "Se", "W", "S", "Se", "W", "S", "Se", "W", "S", "Se", "W", "S", "Se", "W", "S", "Se", "Ag", "Ag", "Ag", "Ag", "Ag", "Ag", "Ag", "Ag", "Ag", "Ag", "Ag", "Ag", "Ag", "Ag", "Ag", "Ag", "Ag", "Ag", "Ag", "Ag", "Ag", "Ag", "Ag", "Ag", "Ag", "Ag", "Ag", "Ag", "Ag", "Ag", "Ag", "Ag", "Ag", "Ag", "Ag", "Ag", "Ag", "Ag", "Ag", "Ag", "Ag", "Ag", "Ag", "Ag", "Ag"], "positions_A": [[-5.668, -3.245, 20.818], [-5.659, -1.379, 19.276], [-5.666, -1.378, 22.516], [-7.284, -0.451, 20.811], [-7.286, 1.419, 19.275], [-7.282, 1.416, 22.512], [-4.045, -0.448, 20.816], [-4.044, 1.416, 19.275], [-4.052, 1.419, 22.517], [-5.666, 2.353, 20.812], [-5.671, 4.228, 19.28], [-5.669, 4.217, 22.517], [-0.817, -0.446, 20.816], [-0.816, 1.425, 19.276], [-0.816, 1.418, 22.521], [-2.433, 2.35, 20.818], [-2.445, 4.209, 19.277], [-2.432, 4.218, 22.518], [-4.051, 5.15, 20.819], [-4.043, 7.011, 19.28], [-4.048, 7.018, 22.519], [-1.083, 5.622, 16.515], [-3.21, 3.752, 16.546], [-0.543, 2.787, 16.524], [-5.368, 1.857, 16.517], [-2.705, 0.935, 16.523], [0.008, 0.007, 16.522], [-4.878, -0.956, 16.543], [-3.786, 6.557, 16.557], [-5.908, 4.648, 16.558], [-7.005, 1.556, 14.169], [-2.694, 5.289, 14.169], [-6.466, -1.244, 14.169], [-4.85, 3.422, 14.169], [-2.155, 2.489, 14.169], [-5.927, -4.044, 14.169], [-4.311, 0.622, 14.169], [-1.616, -0.311, 14.169], [-3.772, -2.178, 14.169], [-6.466, 3.111, 11.83], [-2.155, 6.844, 11.83], [-5.927, 0.311, 11.83], [-4.311, 4.978, 11.83], [-1.616, 4.044, 11.83], [-5.388, -2.489, 11.83], [-3.772, 2.178, 11.83], [-1.078, 1.244, 11.83], [-3.233, -0.622, 11.83], [-4.311, -3.733, 9.481], [0.0, 0.0, 9.481], [-5.388, 1.867, 9.481], [-2.155, -1.867, 9.481], [-1.078, 5.6, 9.481], [-4.85, -0.933, 9.481], [-3.233, 3.733, 9.481], [-0.539, 2.8, 9.481], [-2.694, 0.933, 9.481], [-3.772, -2.178, 7.093], [-5.927, -4.044, 7.093], [-4.85, 3.422, 7.093], [-1.616, -0.311, 7.093], [-7.005, 1.556, 7.093], [-4.311, 0.622, 7.093], [-2.694, 5.289, 7.093], [-6.466, -1.244, 7.093], [-2.155, 2.489, 7.093]]}}], "notes_on_the_results": {"notes": ["the sheet is polar, so its ionisation energy and affinity are those of the side that faces the contact; on the free sheet's far side the vacuum level differs from that side's by −0.71 eV, in r²SCAN"]}, "run_times": ["starting structure from the learned potential PET-MAD, 2 runs (57 to 66 atoms): 19 to 23 s each on 16 vCPUs (Intel Xeon).", "r²SCAN+rVV10 relaxation in our DFT code, 2 runs (57 to 66 atoms): 234 to 250 s each on 16 vCPUs (AMD EPYC).", "r²SCAN+rVV10 single point in our DFT code, 2 runs (57 to 66 atoms): 147 to 334 s each on 16 vCPUs (AMD EPYC).", "r²SCAN+rVV10 single points on the whole and its two parts in our DFT code, 2 runs (57 to 66 atoms): 180 to 272 s each on 16 vCPUs (AMD EPYC)."]}